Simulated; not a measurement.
{"series": "HCHO* → CH2* + O* on NiSi₂(111)", "what_changes": "the layer that covers the face", "about": "These values are gathered from the members' own records, and the series may have further members that aren't given here. A pair of members is compared in the methods that have both. The methods disagree on it if two put it in opposite orders, each by more than any stated margin, and it's otherwise too close to tell if one is within that margin. Signs are counted likewise. A percentage is null where the mean size is within the margin. Agreement between methods doesn't show that they're right.", "quantities": [{"quantity": "the top above the free molecule, in eV", "methods_and_checks": ["Plane-wave PAW DFT. rev-vdW-DF2 made the structures and vibrations, from starts that learned potentials proposed, and r²SCAN+rVV10, optB88-vdW and RPBE are single points on those structures. optB88-vdW is close kin to rev-vdW-DF2, so their agreement shows little. RPBE has no dispersion, so it binds large fragments too weakly, to the slab and to each other. A star marks what is adsorbed. Energies are electronic, with no zero-point energy unless they say so. PET-MAD ran with D3 dispersion. A covered cell keeps its whole layer, and no barrier to getting through that is counted. Against 15 barriers of small molecules on Ru, Rh, Ir and NiAl, derived from measurements (three are those of functionals that match molecular beams, one of them RPBE), the mean absolute error was 0.41 eV (46% of the mean size) in rev-vdW-DF2, 0.50 (55%) in r²SCAN+rVV10, 0.35 (39%) in optB88-vdW and 0.16 (18%) in RPBE. On average rev-vdW-DF2 put the 7 from the gas 0.56 eV (77%) too low, the 5 splittings on the surface 0.29 eV (31%) too low and the 3 recombinations 0.28 eV (22%) too high. In rev-vdW-DF2, 29 differences between them of over 0.2 eV (0.87 on average) were 58% off, and 86% had the right sign. So rev-vdW-DF2 missed our pass mark (0.2 eV and 25%, with differences under 50% off and 85% right in sign). RPBE met it. Trends between faces are barely tested. No measured case had a halogen, a precursor or a large ligand, or was on Mo or a silicide. That check is of clean faces. Among spectators only two values were checked, water's binding among O on Ru and CO's barrier to burning among O on Rh (with 0.44 of a layer, against the measured 0.5), and the mean absolute error was 0.18 eV (20% of the mean size) in rev-vdW-DF2, 0.33 (37%) in r²SCAN+rVV10, 0.18 (21%) in optB88-vdW and 0.27 (30%) in RPBE. These are too few for a pass."], "members": [{"member": "none", "rev-vdW-DF2": -0.45, "optB88-vdW": -0.55, "RPBE": 0.14}, {"member": "Si*, 18 in the cell, or 15.6 a nm²", "note": "Its own record lists doubts. ", "r²SCAN+rVV10": -0.89, "optB88-vdW": -0.91, "RPBE": -0.02}]}]}